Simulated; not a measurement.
{"formula": "Ga2Se2S", "space_group": "Cc", "property": "band gap", "method": {"name": "HSE06, without phonons or spin–orbit coupling, but for the values that name the coupling", "program": "dft", "known_error": "In our tests on 150 semiconductors to which it gave 1 to 4 eV, HSE06 missed the measured gap by 0.3 eV on average, and was up to about 1 eV too narrow in ionic ones."}, "notes": ["Coordinates of k are in the reciprocal axes of the conventional cell."], "structure": {"cell": {"a": 11.568, "b": 6.802, "c": 7.22, "beta": 120.88}, "sites": [["Ga", "4a", 0, 0.061, 0], ["Ga", "4a", 0.1659, 0.4024, 0.4962], ["Se", "4a", 0.0278, 0.4108, 0.1043], ["Se", "4a", 0.209, 0.0944, 0.6601], ["S", "4a", 0.3668, 0.4253, 0.1241]], "relaxed_in": "r²SCAN", "starting_structure": "a calculated one from the Open Quantum Materials Database"}, "values": {"band_gap_eV": 2.15, "gap_type": "direct", "valence_top_at": "Γ", "conduction_bottom_at": "Γ", "least_direct_gap_eV": 2.15, "band_gap_with_spin_orbit_eV": 2.14}, "ground_state": {"method": "r²SCAN", "program": "dft", "energy_above_hull_meV_per_atom": 8, "band_gap_eV": 1.63, "magnetic_order": "none"}, "notes_on_the_results": {"notes": ["The valence bands are as high at a point near k = (0, 0.23, 0), to within 0.01 eV.", "The gap with spin–orbit coupling is HSE06's, less the 0.01 eV that the coupling takes from the gap in r²SCAN on this structure."]}, "run_times": {"this_property": ["HSE06 single point with band energies (10 atoms, 48 k-points, bands at 2 k-points): 33 s on 16 vCPUs (AMD EPYC).", "r²SCAN+SOC single point with band energies (10 atoms, 48 k-points, with a search for the band edges over many further k-points): 46 s on 16 vCPUs (AMD EPYC).", "Together these used 21 vCPU-minutes.", "Of these, the runs added for a study of the band edges with spin–orbit coupling (methods run: r²SCAN+SOC) used 12 vCPU-minutes.", "A calculation may also rest on runs that weren't added for it."]}}